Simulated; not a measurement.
{"formula": "Bi6MoO12", "space_group": "R-3", "property": "Seebeck coefficient against doping and temperature", "of": {"carriers": "electrons"}, "method": {"name": "Boltzmann equation at a constant relaxation time, on HSE06's bands with spin–orbit coupling, as our own script fitted them to its levels and r²SCAN's", "program": "The DFT code and BoltzTraP2 26.3.1", "known_error": "In our only tests with gaps over 1 eV in r²SCAN, on three oxides and TiCoSb, whose gaps reach 2.2 eV, it fell short of all 14 measured coefficients, typically by a third."}, "notes": ["BoltzTraP2 interpolated the bands from 115 k-points that symmetry leaves distinct, and misses further points near the edges by about 2 meV.", "Each mass is that of one parabolic band with as many electrons and the same conductivity or Seebeck coefficient.", "The values without an axis are for grains of all orientations side by side.", "While one sign of carrier conducts, the coefficient depends on how the relaxation time changes with energy, and not on its length. The second set of values has scattering in proportion to the density of states, which in doped crystals missed measurements by more, nearly always falling short, and sometimes had the wrong sign.", "Doping only moves the Fermi level in the static crystal's bands, which is crude at 10²¹ per cm³. Phonon drag and polarons are left out, and whether the crystal can be so doped or so heated isn't calculated.", "The remaining notes are on the crystal's structure and ground state.", "With spin–orbit coupling a gap in r²SCAN is usually too narrow, so it needn't be nearer the real one than the gap without."], "values": {"net_doping_per_cm3": [1e+18, 1e+19, 1e+20, 1e+21], "seebeck_coefficient_microvolt_per_K": {"300 K": [-500, -308, -163, -90], "600 K": [-670, -473, -288, -136], "900 K": [-739, -541, -346, -164]}, "seebeck_coefficient_with_scattering_by_density_of_states_microvolt_per_K": {"300 K": [-409, -216, -50, -14], "600 K": [-538, -341, -156, -61], "900 K": [-627, -429, -238, -101]}, "seebeck_coefficient_by_axis_microvolt_per_K": {"a": {"300 K": [-507, -317, -184, -110], "600 K": [-700, -503, -317, -153], "900 K": [-760, -562, -366, -177]}, "c": {"300 K": [-493, -300, -142, -49], "600 K": [-630, -432, -245, -95], "900 K": [-699, -501, -306, -132]}}, "conductivity_over_relaxation_time_1e18_per_ohm_m_s": {"300 K": [0.03, 0.29, 2.5, 16], "600 K": [0.02, 0.19, 1.8, 14], "900 K": [0.015, 0.15, 1.5, 13]}, "conductivity_over_relaxation_time_by_axis_1e18_per_ohm_m_s": {"a": {"300 K": [0.021, 0.21, 1.8, 16], "600 K": [0.017, 0.17, 1.6, 15], "900 K": [0.015, 0.15, 1.5, 14]}, "c": {"300 K": [0.047, 0.46, 3.8, 16], "600 K": [0.025, 0.25, 2.2, 13], "900 K": [0.016, 0.16, 1.5, 11]}}, "fermi_level_above_the_conduction_band_bottom_eV": {"300 K": [-0.08, -0.02, 0.06, 0.17], "600 K": [-0.25, -0.13, -0.01, 0.15], "900 K": [-0.45, -0.27, -0.09, 0.11]}, "conductivity_mass_in_electron_masses": {"300 K": [0.94, 0.96, 1.1, 1.7], "600 K": [1.4, 1.4, 1.5, 2.0], "900 K": [1.9, 1.9, 1.9, 2.2]}, "seebeck_mass_in_electron_masses": {"300 K": [1.1, 1.1, 1.5, 3.2], "600 K": [2.0, 2.0, 2.1, 2.6], "900 K": [2.2, 2.2, 2.3, 2.3]}, "highest_power_factor_over_relaxation_time_1e10_W_per_m_K2_s": {"300 K": 13, "600 K": 27, "900 K": 34}, "doping_at_that_power_factor_per_cm3": {"300 K": 9e+20, "600 K": 8e+20, "900 K": 9e+20}, "seebeck_coefficient_at_that_power_factor_microvolt_per_K": {"300 K": -94, "600 K": -153, "900 K": -176}, "with_a_coefficient_of_at_least_100_microvolt_per_K": {"highest_power_factor_over_relaxation_time_1e10_W_per_m_K2_s": {"300 K": 13}, "doping_at_that_power_factor_per_cm3": {"300 K": 7e+20}, "seebeck_coefficient_at_that_power_factor_microvolt_per_K": {"300 K": -101}}, "gap_of_these_bands_eV": 2.44}, "structure": {"cell": {"a": 10.407, "c": 9.354}, "sites": [["Bi", "18f", 0.0472, 0.2387, 0.6599], ["Mo", "3a", 0, 0, 0], ["O", "18f", 0.0412, 0.1694, 0.8837], ["O", "18f", 0.0397, 0.2001, 0.3861]], "relaxed_in": "r²SCAN", "starting_structure": "a calculated one from the Alexandria database"}, "ground_state": {"method": "r²SCAN", "program": "dft", "energy_above_hull_meV_per_atom": 31, "magnetic_order": "none"}, "notes_on_the_results": {"notes": ["The bands are r²SCAN's, corrected by a fit to HSE06's own levels at 36 k-points. Near the edges the fit misses a point that is left out of it by about 4 meV, on average.", "The bands have a gap of 2.44 eV, against a gap of 1.82 eV in r²SCAN with spin–orbit coupling.", "Within 0.3 eV of their bottom, the conduction bands have minima at Γ (one valley) and at the zone-boundary point k = (0.5, 0, 0.5) (3 valleys, 0.11 eV higher). Here k is in the reciprocal axes of the conventional cell. Valleys with a barrier of under 15 meV between them count as one.", "The highest power factor is sought among the dopings of 10¹⁷ to 10²¹ per cm³ that give the coefficient the carriers' own sign, and leave the Fermi level within 0.5 eV of the gap. At 300 K its coefficient is under 100 μV/K in size, so the carriers' own conduction of heat would leave a poor thermoelectric.", "The remaining notes are on the crystal's structure and ground state.", "Without spin–orbit coupling, a wide gap in r²SCAN of an oxide of Bi is typically within about 10% of the measured edge of absorption."]}, "run_times": {"this_property": ["r²SCAN+SOC single point with band energies, 6 runs (19 atoms, 54 k-points): from 11 s (bands at 4 k-points) to 43 s (bands at 60 k-points) on 16 vCPUs (AMD EPYC), summing to 2.3 min.", "Gaussian-process model of a hybrid's correction to the bands, 3 runs: 1 to 2 s each on 4 vCPUs (AMD EPYC), summing to 5 s.", "HSE06+SOC single point with band energies, 5 runs (19 atoms, 3×3×3 k-mesh, bands at 6 k-points, light settings): 1.7 to 2.0 min each on 32 vCPUs (AMD EPYC), summing to 9.4 min.", "BoltzTraP2, band interpolation and Boltzmann transport (19 atoms, 9 bands, 115 irreducible k-points): 5 s on 4 vCPUs (AMD EPYC).", "BoltzTraP2, band interpolation and search for valleys (19 atoms, 9 bands, 115 irreducible k-points): 3 s on 4 vCPUs (AMD EPYC).", "Together these used 5.6 vCPU-hours."]}}